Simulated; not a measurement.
{"formula": "CuAlBrCl3", "space_group": "P1", "property": "relaxed structure and formation energy", "method": {"name": "r²SCAN+rVV10", "program": "dft"}, "notes": ["A learned potential took the relaxation's first steps, and DFT finished it. No distortion of lower symmetry was looked for, except any that an order of spins or orbitals brings, so the crystal may be unstable against one.", "The hull is built from a list of measured and predicted phases of these elements, in the same method. Most of those were relaxed by a learned potential and then loosely by DFT, which in a few left the potential's cell as it was.", "In our tests the cohesive energies of 22 transition metals missed by 0.4 eV per atom on average, and a compound carries its elements' errors in proportion.", "A label such as Cl1 counts that element's sites, in the structure's order.", "The formation energy is relative to fcc Cu, fcc Al, solid Br₂ and Cl₂ molecules.", "Our list of phases has no other structure of this formula, so none was compared.", "r²SCAN binds monovalent Cu in halides too weakly against divalent Cu and the metal, by 0.3 to 0.5 eV for each Cu atom in our tests against measurement. So it makes the real CuCl, CuBr and CuI unstable, and halides with less Cu too stable.", "r²SCAN+rVV10 puts Cu's and Ag's filled d levels too high, so such a compound's gap is typically 1 to 2 eV too narrow, and can close."], "values": {"formation_energy_eV_per_atom": -1.319, "energy_above_hull_meV_per_atom": 37, "cohesive_energy_eV_per_atom": 3.53, "band_gap_eV": 3.1, "gap_is_direct": false, "least_direct_gap_eV": 3.16, "density_g_per_cm3": 3.12, "volume_Å3_per_atom": 24.52, "magnetic_order": "none", "dimensions_of_bonding": 3, "is_polar": true, "nearest_neighbours_Å": {"Al–Cl": 2.16, "Al–Br": 2.31, "Cu–Cl": 2.31}, "neighbours": {"Cu": "3 Cl (2 at 2.31 and 1 at 2.32 Å) and 1 Br at 2.43 Å [CuCl₃Br tetrahedron, angles 105 to 113°]", "Al": "3 Cl at 2.16 Å and 1 Br at 2.31 Å [AlCl₃Br tetrahedron]", "Br": "1 Al at 2.31 Å and 1 Cu at 2.43 Å (Al–Br–Cu 107°)", "Cl1": "1 Al at 2.16 Å and 1 Cu at 2.32 Å (Al–Cl–Cu 111°)", "Cl2": "1 Al at 2.16 Å and 1 Cu at 2.31 Å (Al–Cl–Cu 110°)", "Cl3": "1 Al at 2.16 Å and 1 Cu at 2.31 Å (Al–Cl–Cu 110°)"}, "shortest_distances_of_other_pairs_Å": {"Cu–Al": 3.66}, "lowest_mixture_of_other_formulas": [{"formula": "AlCl3", "space_group": "C2/m", "share_of_atoms": 0.667, "formation_energy_eV_per_atom": -1.856, "structure_is_from": "the Materials Project"}, {"formula": "Cu3Br4", "space_group": "P-43m", "share_of_atoms": 0.292, "formation_energy_eV_per_atom": -0.405, "structure_is_from": "OQMD"}, {"formula": "Cu", "share_of_atoms": 0.042}], "energy_above_that_mixture_meV_per_atom": 37}, "measured": ["Measured on CuAlBrCl3 (alloy, P-42c): optical gap 4.39 eV (diffuse reflectance onset)."], "structure": {"cell": {"a": 5.365, "b": 5.383, "c": 6.292, "alpha": 65.98, "beta": 65.29, "gamma": 90.62}, "sites": [["Cu", "1a", 0, 0, 0], ["Al", "1a", 0.7465, 0.2343, 0.5086], ["Br", "1a", 0.1337, 0.6011, 0.2567], ["Cl", "1a", 0.3998, 0.3553, 0.7489], ["Cl", "1a", 0.6296, 0.1254, 0.2636], ["Cl", "1a", 0.8573, 0.882, 0.747]], "relaxed_in": "r²SCAN+rVV10", "before_relaxation": {"source": "a calculated one from the Open Quantum Materials Database", "space_group": "P1", "cell": {"a": 5.805, "b": 5.858, "c": 6.415, "alpha": 64.09, "beta": 63.25, "gamma": 89.83}, "sites": [["Cu", "1a", 0, 0, 0], ["Al", "1a", 0.7438, 0.237, 0.5094], ["Br", "1a", 0.1001, 0.5995, 0.2561], ["Cl", "1a", 0.3932, 0.3243, 0.7537], ["Cl", "1a", 0.6609, 0.136, 0.2593], ["Cl", "1a", 0.8529, 0.9138, 0.7504]]}}, "notes_on_the_results": {"notes": ["Through its 1 Br and 3 Cl, Cu shares corners with 4 Al. Through its 1 Br and 3 Cl, Al shares corners with 4 Cu.", "No moments survive from a start with parallel spins.", "The band gap is indirect, from the zone-boundary point k = (0.5, 0.5, 0.5) to Γ. The least direct gap lies at Γ. Here k is in the reciprocal axes of the conventional cell."], "on_the_method": {"known_error": "On compounds with a large volume per atom in our tests, it missed measured formation enthalpies by 0.06 eV per atom and volumes by 1.7% on average. Its competing phases and elements may have used any of our builds. Put on one zero, their energies agreed within 0.13 meV per atom in nine of ten, but about one magnetic run in fifty ended in another state."}}, "run_times": {"relaxation_and_ground_state": ["The learned potential PET-MAD, first guess at the structure, which DFT may not use (6 atoms): 11 s on 4 vCPUs (AMD EPYC).", "r²SCAN+rVV10 single point (6 atoms, 4×4×4 k-mesh, spin-polarised): 17 s on 4 vCPUs (Intel Xeon).", "r²SCAN+rVV10 single point (6 atoms, 294 k-points): 9 s on 16 vCPUs (Intel Xeon).", "r²SCAN+rVV10 relaxation (6 atoms, 4×4×4 k-mesh, 7 steps): 6 s on 16 vCPUs (AMD EPYC).", "r²SCAN+rVV10 single point with band energies (6 atoms, 72 k-points, bands at 246 k-points): 5 s on 16 vCPUs (AMD EPYC).", "r²SCAN+rVV10 single point with band energies, 2 runs (6 atoms, 72 k-points): 11 s (bands at 15 k-points) and 13 s (bands at 29 k-points) on 4 vCPUs (Intel Xeon).", "Together these used 8.8 vCPU-minutes."]}}